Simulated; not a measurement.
{"material": "amorphous Si₅₃Mg₄₇ oxide", "nominal_atomic_percent": {"Mg": 18.58, "O": 60.47, "Si": 20.95}, "how_its_cells_were_made": "The learned potential PET-MAD-S 1.6 cooled 6 melts of about 100 atoms (starting temperature 3400 to 4000 K) at 75 to 88 K/ps, with its pressure corrected to DFT's, to 45% of their starting temperature, and then to 300 K in a few ps. VASP, in r²SCAN+rVV10 without spin, then relaxed each glass's atoms and volume at 0 K. Springs kept the hot anions from pairing. So fast a quench leaves more disorder than a real glass has, and the composition may really crystallise or unmix.", "cell": "Number 1 of 6. One cell's values scatter about the glass's.", "atoms_in_the_cell": {"Mg": 19, "O": 61, "Si": 21}, "structure": {"method": "A learned potential's quench, last relaxed in r²SCAN+rVV10 by our DFT code.", "cubic_cell_side_angstrom": 10.717, "positions_angstrom": {"Mg": [[1.3, 5.71, 10.32], [1.95, 8.93, 3.22], [5.71, 2.38, 6.43], [7.64, 2.36, 9.47], [2.1, 7.51, 8.15], [10.68, 9.23, 6.13], [5.69, 5.09, 2.15], [3.22, 1.1, 4.24], [1.3, 4.08, 2.92], [8.6, 5.05, 3.51], [10.39, 7.4, 1.28], [9.59, 0.33, 8.36], [3.97, 1.82, 9.45], [7.03, 6.49, 9.83], [0.27, 5.98, 6.61], [1.11, 0.97, 0.8], [7.31, 7.69, 3.86], [6.88, 10.46, 4.6], [7.84, 5.17, 7.58]], "O": [[5.65, 5.62, 8.79], [2.62, 2.72, 3.4], [4.02, 9.87, 6.24], [2.22, 6.2, 6.54], [1.87, 9.95, 1.36], [10.11, 5.67, 0.43], [0.17, 6.92, 8.44], [7.75, 10.25, 0.81], [6.01, 7.09, 2.4], [10.32, 0.47, 6.54], [5.52, 4.44, 3.97], [4.49, 2.46, 4.94], [2.8, 1.95, 0.38], [4.38, 3.63, 2.05], [9.13, 6.92, 3.01], [9.65, 4.62, 6.99], [3.06, 0.7, 8.24], [5.75, 1.86, 8.44], [1.73, 9.23, 7.23], [3.45, 9.16, 9.95], [5.81, 8.8, 4.67], [4.88, 5.97, 0.49], [0.1, 4.12, 9.3], [8.42, 9.27, 4.23], [5.56, 9.82, 8.51], [7.38, 5.97, 4.85], [7.47, 4.65, 1.74], [9.24, 0.65, 3.15], [0.38, 2.27, 2.12], [3.08, 5.0, 4.25], [6.6, 4.1, 6.44], [1.37, 7.68, 0.06], [2.98, 6.08, 9.28], [5.81, 8.26, 10.68], [6.24, 0.44, 2.86], [8.2, 6.96, 8.39], [9.86, 9.28, 1.84], [8.72, 3.02, 3.06], [8.08, 4.6, 9.55], [4.09, 3.81, 10.13], [9.61, 9.14, 7.81], [9.27, 8.34, 10.32], [0.37, 9.74, 4.15], [10.51, 7.34, 5.35], [3.52, 10.0, 3.74], [3.31, 7.7, 4.68], [2.05, 4.52, 1.08], [7.74, 0.39, 8.95], [0.96, 7.27, 2.85], [5.3, 0.15, 0.26], [0.03, 2.29, 4.69], [2.06, 0.82, 5.83], [3.61, 8.07, 1.54], [6.61, 0.58, 6.4], [4.84, 6.01, 5.92], [9.2, 3.09, 0.44], [10.21, 0.18, 10.41], [9.22, 2.35, 8.31], [6.99, 2.07, 0.9], [10.61, 5.07, 3.94], [0.85, 2.79, 7.11]], "Si": [[10.55, 6.72, 3.85], [3.31, 6.2, 5.36], [4.37, 5.39, 9.67], [9.53, 7.83, 8.69], [6.46, 0.39, 8.0], [10.29, 3.44, 7.87], [3.22, 3.43, 0.86], [5.04, 7.45, 1.2], [5.04, 9.57, 10.0], [10.05, 2.02, 3.27], [2.72, 10.48, 7.02], [6.55, 0.49, 1.33], [6.08, 5.15, 5.33], [9.67, 9.82, 3.4], [0.6, 1.57, 6.03], [4.25, 9.06, 4.83], [9.52, 4.46, 10.31], [2.47, 8.75, 0.51], [8.03, 3.16, 1.56], [3.98, 3.58, 3.81], [9.25, 9.82, 0.39]]}}, "density": {"method": "The volume that VASP's r²SCAN+rVV10 gave after the learned potential's quench.", "known_error": "It was 4% from the measured density (root mean square) in 45 oxide glasses and dense films.", "g_per_cm3": 2.73}, "thermal_conductivity": {"method": "Calculated by the harmonic theory of Allen and Feldman, in r²SCAN+rVV10 without spin, by our plane-wave PAW DFT code. That relaxed the cell's atoms again at its volume, to 0.003 eV/Å, and found its force constants by perturbation theory, at 500 eV and Γ. They were interpolated to 4×4×4 wavevectors, with the long-ranged forces of the Born charges. A mode's diffusivity sums its couplings to the others by the heat flux, and we gave that sum's delta function a Gaussian's standard deviation of 1.4 meV, which is four spacings of the lower half of the modes. The modes have Bose–Einstein statistics, and the structure is frozen at every temperature. Anharmonicity, the long free paths of sound waves, any electrons' heat and a film's interfaces are left out.", "known_error": "It usually reads low, and it failed its check on films. For about 55 bulk oxide glasses at room temperature, it gave a median 0.8 of the measured value, and 0.65 to 1.1 for eight in ten. About a quarter of those were measured as diffusivities, which we multiplied by our own heat capacities. For 19 oxide and nitride films the median was 0.8 too, but that range was 0.5 to 1.6, and it predicted the changes between one laboratory's films no better than assuming none. In–Zn and In–Ga–Zn oxides read 0.45 to 0.75, and no oxide of Hf or Zr could be checked. Other temperatures are nearly unchecked, and the cold values can be much lower still, as Si₃N₄'s was at 100 K.", "at_300_k_w_per_m_k": 1.03, "along_x_y_and_z_at_300_k_w_per_m_k": [0.968, 1.14, 0.973], "by_temperature_w_per_m_k": {"100 K": 0.474, "150 K": 0.692, "200 K": 0.844, "250 K": 0.95, "300 K": 1.03, "400 K": 1.13, "500 K": 1.18, "600 K": 1.22}}, "dielectric_response": {"method": "Perturbation theory in r²SCAN+rVV10 by our DFT code, on a shifted 2×2×2 mesh, with the ions' part from the harmonic modes at Γ. One soft mode can dominate that part in a cell.", "known_error": "These weren't themselves checked against measurements. In 356 oxide cells both constants were a median 2% above those of a method in VASP, whose static constant erred by about 25% against measured oxides. That one was 1.6 to 1.8 times too high for five of nine films with much La or Zr, and only 0.4 to 0.6 of the four highest measured constants, those of Nb₂O₅, SrTa₂O₆, LaLuO₃ and a bismuth borate.", "electronic_dielectric_constant": 2.52, "static_dielectric_constant": 6.51, "mean_born_charges_e": {"Mg": 2.03, "O": -1.68, "Si": 3.03}}, "run_times": ["r²SCAN+rVV10 relaxation, perturbation theory with a field and Allen–Feldman sums in our DFT code (101 atoms): 525 s on 16 vCPUs (AMD EPYC)."]}